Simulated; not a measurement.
{"formula": "La3Mn2Sb3O14", "space_group": "R-3m", "property": "surface energy and band edges", "of": {"face": "(2 1 -3 1)", "terminations": ["O, with La2MnSbO4 at 0.28 Å beneath it as cut", "2 O, with O at 0.24 Å and O at 0.53 Å beneath it as cut"]}, "method": {"name": "r²SCAN+U (U = 1.7 eV on Mn) on a slab", "program": "dft"}, "notes": ["The cut parts a slightly buckled plane of atoms, and a face that ends in the whole plane can have very different values.", "The cut breaks 8.3 La–O (2.38 to 2.68 Å), 5.0 Sb–O (2.02 Å) and 2.5 Mn–O (2.19 Å) bonds per nm², besides 3.3 Mn–O (2.67 Å) contacts, for the two new faces together.", "The slab's two sides differ, so its energy and stress are their means, and any pair of numbers is in the order of the terminations.", "With a U, the d or f electrons at a face may have several states, and no other was sought.", "The slab is bare and stoichiometric. A learned potential (PET-OMat) chose its cut.", "The values leave out spin–orbit coupling.", "The remaining notes are on the crystal's structure and ground state.", "In our tests on oxides of divalent Mn or Ni, the gap in r²SCAN with a U was mostly too narrow, by up to 1.8 eV.", "r²SCAN+U can choose the wrong magnetic order, or give one to a crystal that really has none."], "caution": "Some of these results are doubtful; see the notes after them.", "values": {"mean_surface_energy_J_per_m2": null, "ionisation_energy_eV": null, "electron_affinity_eV": null}, "structure": {"cell": {"a": 7.566, "c": 17.813}, "sites": [["La", "9d", 0.5, 0, 0.5], ["Mn", "3a", 0, 0, 0], ["Mn", "3b", 0, 0, 0.5], ["Sb", "9e", 0.5, 0, 0], ["O", "6c", 0, 0, 0.1131], ["O", "18h", 0.1312, 0.8688, 0.6852], ["O", "18h", 0.1472, 0.8528, 0.4415]], "relaxed_in": "r²SCAN+U (U = 1.7 eV on Mn)", "starting_structure": "a calculated one from the Materials Project", "slab": {"atoms": 176, "thickness_A": 19.6, "surface_cell": {"a": 7.37, "b": 16.57, "gamma": 79.2}}}, "ground_state": {"method": "r²SCAN+U", "program": "dft", "energy_above_hull_meV_per_atom": 0, "magnetic_order": "ferrimagnetic", "kind_of_order_is_decided_in_this_method": false}, "notes_on_the_results": {"notes": ["As cut, the slab has an electric field inside, from a polar cut or from charge that passes between its sides, and it wasn't relaxed. Another termination of this face needn't have one. Such a field tilts a slab's levels, and makes its energy depend on its thickness. So its figures are unreliable, and none is given as a value.", "The remaining notes are on the crystal's structure and ground state.", "The magnetic order is undecided, since the lowest states are too close to rank with confidence."], "on_the_method": {"known_error": "None applies, since it gives no value."}}, "run_times": {"this_property": ["The learned potential PET-OMat, first guess at the structure, which DFT may not use (22 atoms): 9 s on 4 vCPUs (Intel Xeon).", "The learned potential PET-OMat, screening and relaxations of candidate slabs, 6 runs: from 91 s (at most 96 atoms, 1 face) to 9.7 min (at most 96 atoms, 8 faces) on 16 vCPUs (AMD EPYC), summing to 30 min.", "r²SCAN+U single point, 24 runs (spin-polarised): from 16 s (22 atoms, 42 k-points) to 18 min (110 atoms, 48 k-points, cell with vacuum) on 16 vCPUs (AMD EPYC), summing to 84 min.", "r²SCAN+U single point, 3 runs (spin-polarised, cell with vacuum): from 18 min (132 atoms, 40 k-points) to 26 min (176 atoms, 32 k-points) on 32 vCPUs (AMD EPYC), summing to 68 min.", "r²SCAN+U single point, 3 runs (22 atoms, spin-polarised): from 27 s (45 k-points) to 45 s (60 k-points) on 4 vCPUs (AMD EPYC), summing to 1.8 min.", "r²SCAN+U single point (44 atoms, 440 k-points, spin-polarised): 11 s on one H100 GPU.", "r²SCAN+U single point (22 atoms, 120 k-points, spin-polarised): 2.5 min on 4 vCPUs (Intel Xeon Platinum 8375C).", "r²SCAN+U single point (22 atoms, 864 k-points, spin-polarised): 3.3 min on 16 vCPUs (AMD EPYC).", "r²SCAN+U relaxation in a fixed cell, 6 runs (spin-polarised, cell with vacuum): from 58 s (66 atoms, 6 k-points, 7 steps) to 7.0 min (110 atoms, 9 k-points, 9 steps) on 16 vCPUs (AMD EPYC), summing to 21 min.", "r²SCAN+U single point with band energies, 3 runs (110 atoms, spin-polarised, cell with vacuum): from 6.2 min (6 k-points, bands at 17 k-points) to 8.1 min (12 k-points, bands at 17 k-points) on 16 vCPUs (AMD EPYC), summing to 22 min.", "r²SCAN+U single point with band energies (22 atoms, 3×3×3 k-mesh, bands at 1 k-point, spin-polarised): 15 s on 4 vCPUs (AMD EPYC).", "HSE06 single point (22 atoms, 3×3×3 k-mesh, spin-polarised): 23 s on 16 vCPUs (AMD EPYC).", "HSE06 single point, 3 runs (66 atoms, spin-polarised, cell with vacuum): from 4.1 min (4 k-points) to 7.4 min (6 k-points) on 16 vCPUs (AMD EPYC), summing to 18 min.", "Together these used 84 vCPU-hours and 11 s of an H100.", "These runs were for 8 cuts of its faces together."]}}